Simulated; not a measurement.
{"formula": "MnFe4", "space_group": "Fmmm", "property": "relaxed structure and formation energy", "method": {"name": "r²SCAN", "program": "dft", "known_error": "On magnetic metals in our tests, it missed measured formation enthalpies by 0.08 eV per atom and volumes by 2% on average. Its competing phases and elements may have used one too. Put on one zero, their energies agreed within 0.13 meV per atom in nine of ten, but about one magnetic run in fifty ended in another state."}, "notes": ["A learned potential took the relaxation's first steps, and DFT finished it. No distortion of lower symmetry was looked for, except any that an order of spins or orbitals brings, so the crystal may be unstable against one.", "The hull is built from a list of measured and predicted phases of these elements, in the same method. Most of those were relaxed by a learned potential and then loosely by DFT, which in a few left the potential's cell as it was.", "In our tests the cohesive energies of 22 transition metals missed by 0.4 eV per atom on average, and a compound carries its elements' errors in proportion.", "The states at the Fermi level are averaged over about 0.1 eV.", "A label such as Fe1 counts that element's sites, in the structure's order.", "The formation energy is relative to antiferromagnetic δ-Mn (lower in r²SCAN than its usual form) and ferromagnetic bcc Fe.", "Our list of phases has no other structure of this formula, so none was compared.", "The relaxed crystal is itself among the listed phases, one from the Materials Project.", "r²SCAN puts the magnetic metals Cr, Fe and Co too low in energy beside many of their compounds, so one that has been made can seem unstable, most of all where that element is among its competing phases. In our tests, the formation energies of CoSb, Co₂P, Zr₂Co, HfCo₂, FeGe, FeSi and Cr₃Si lay about 0.1 to 0.2 eV per atom above measured ones, but those of Pt's alloys with Cr or Fe (CrPt₃, FePt, FePt₃ and Fe₃Pt) lay about as far below.", "r²SCAN can give a metal moments that are too large, or that the real one lacks, and can choose the wrong order."], "structure": {"cell": {"a": 2.98, "b": 4.047, "c": 20.065}, "sites": [["Mn", "4a", 0, 0, 0], ["Fe", "8i", 0, 0, 0.2004], ["Fe", "8i", 0, 0, 0.3979]], "relaxed_in": "r²SCAN", "before_relaxation": {"source": "a calculated one from the Materials Project", "space_group": "Fmmm", "cell": {"a": 2.813, "b": 3.994, "c": 20.077}, "sites": [["Mn", "4a", 0, 0, 0], ["Fe", "8i", 0, 0, 0.1997], ["Fe", "8i", 0, 0, 0.4007]]}}, "values": {"formation_energy_eV_per_atom": 0.086, "energy_above_hull_meV_per_atom": 86, "cohesive_energy_eV_per_atom": 4.29, "band_gap_eV": 0.0, "states_at_fermi_level_per_eV_per_atom": 0.78, "unenhanced_sommerfeld_coefficient_mJ_per_K2_per_mol_of_atoms": 1.83, "density_g_per_cm3": 7.64, "volume_Å3_per_atom": 12.1, "magnetic_order": "antiferromagnetic", "kind_of_order_is_decided_in_this_method": true, "net_moment_μB_per_formula_unit": 0.0, "dimensions_of_bonding": 3, "is_polar": false, "nearest_neighbours_Å": {"Fe–Fe": 2.47, "Mn–Mn": 2.51}, "neighbours": {"Mn": "6 Mn (4 at 2.51 and 2 at 2.98 Å) and 8 Fe (4 at 2.53 and 4 at 2.88 Å)", "Fe1": "12 Fe (8 at 2.47 to 2.51 and 4 at 2.83 to 2.84 Å)", "Fe2": "8 Fe (2 at 2.47, 4 at 2.51 and 2 at 2.83 Å) and 4 Mn (2 at 2.53 and 2 at 2.88 Å)"}, "lowest_mixture_of_other_formulas": [{"formula": "Fe", "share_of_atoms": 0.8}, {"formula": "Mn", "share_of_atoms": 0.2}], "energy_above_that_mixture_meV_per_atom": 86}, "run_times": {"relaxation_and_ground_state": ["r²SCAN single point, 48 runs: from 5 s (5 atoms, 765 k-points, light settings) to 97 s (10 atoms, 392 k-points, spin-polarised, light settings) on 4 vCPUs, summing to 17 min.", "r²SCAN single point, 5 runs (spin-polarised): from 8 s to 19 s (both of those: 10 atoms, 400 k-points, light settings) on 16 vCPUs, summing to 60 s.", "r²SCAN single point (5 atoms, 1,600 k-points, spin-polarised): 3 s on one H100 GPU.", "r²SCAN relaxation, 5 runs (5 atoms, spin-polarised): from 23 s (567 k-points, 7 steps) to 82 s (1,600 k-points, 5 steps) on 4 vCPUs, summing to 3.9 min.", "r²SCAN relaxation, 3 runs (10 atoms, spin-polarised): from 9 s (320 k-points, 5 steps) to 31 s (405 k-points, 19 steps) on 16 vCPUs (AMD EPYC), summing to 67 s.", "r²SCAN relaxation (10 atoms, 800 k-points, spin-polarised, 8 steps): 6 s on one H100 GPU.", "r²SCAN single point (10 atoms, 352 k-points, spin-polarised, light settings): 55 s on 4 vCPUs (Intel Xeon 6975P-C).", "r²SCAN single point with band energies (10 atoms, 800 k-points, bands at 374 k-points, spin-polarised): 34 s on 16 vCPUs (AMD EPYC).", "Together these used 2.1 vCPU-hours and 9 s of an H100."]}}